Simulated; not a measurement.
{"material": "amorphous SiO₂/largely crystalline HfO₂ with an oxide layer of Po, at 3.6×10¹⁴ cations/cm²", "family": "thinner and thicker dipole layers between amorphous silica and largely crystalline hafnia", "design": {"dopant": "Po", "codopant": null, "share": 50, "cations": 4}, "added_cations_1e14_per_cm2": {"Po": 3.63}, "method": "Learned potentials made this structure. NEP89 quenched the two films, and PET-MAD relaxed them, and then, with every mass set to 25 u, melted the middle of the stack at 5000 K, held it at 3200 K for 4.5 ps, cooled it to 1400 K in 9 ps and then to 100 K, and relaxed it. r²SCAN at 500 eV (PAW, Γ point, dipole correction) then relaxed it for up to 12 steps, towards 0.12 eV/Å. Atoms tagged 0 stayed where the potentials put them, and those tagged 2 moved as one body. The undoped stacks' and crystalline oxides' values were calculated beforehand in the DFT code, with the same PAW files. A threshold shift is the vacuum step of a blank, which is the same stack with a layer of HfO₂, less this stack's. The blank's layer has as many cations as this one. What HSE06 adds to the blank is taken from a blank with eight. No cell was tested for whether bonds still join the silica to the hafnia.", "check_against_measurements": "At this dose the method failed its check. With La, Al and Y, mean shifts from the blank were 0.165 V off, where predicting no shift gives 0.166, though the three came out in the measured order. From the stack with no layer, which wasn't the check's zero, they were 0.05 V off. The measured values were interpolated or scaled from other doses, and the other elements and quantities are unchecked at this one. No measured shift was compared for Po.", "limits": "There is no silicon channel, gate metal or fixed charge, and the layer was put at the interface by hand. The potentials have no explicit long-range electrostatics. PET-MAD's energies favour large dipoles more than r²SCAN's do, so it probably exaggerates differences between layers. The slab's free faces can set its gap. The melt's height is fixed by an assumed volume for each oxide, which the added thickness mostly repeats.", "note": "This is one small glass. Its step scatters from glass to glass by 0.6 to 1.2 V, depending on the layer, so only the mean of many is a prediction. A state's shares are as the DFT code divides it among the atoms, and another division would give other shares.", "zero_of_the_shifts": "The blank only adds HfO₂ to HfO₂, which should shift nothing, yet its vacuum step lies 0.21 ± 0.05 V from that of the stack with no layer, for an unknown cause. So the zero of these shifts is unsure by about that much, and those from the blank were mostly more negative than the measured ones.", "threshold_shift_of_all_cells_V": {"mean": -0.795, "standard_error": 0.072, "cells": 125, "mean_from_the_stack_with_no_layer": -0.567}, "r2SCAN": {"vacuum_step_hafnia_less_silica_eV": -1.217, "slab_gap_eV": 3.212, "highest_filled_state_shares": {"Si": 0.0, "O": 0.94, "Hf": 0.06, "Po": 0.0}, "lowest_empty_state_shares": {"Si": 0.02, "O": 0.46, "Hf": 0.08, "Po": 0.44}, "threshold_shift_V": -0.121, "largest_force_left_eV_per_angstrom": 0.118, "dopants": {"Po": {"effective_coordination_number": 3.42, "oxygen_bond_angstrom": 2.065, "share_of_its_oxygens_on_Si": 0.33, "share_of_its_oxygens_on_Hf": 0.67}}, "Si_O_Si_bridges": 42, "oxygens_on_one_Si": 12, "O_O_bonds": 0}, "structure_from_the_learned_potentials": {"cell_angstrom": [10.5, 10.5, 28.0], "elements": "Si O O O O Si Si O O O Si O Si O O Si Si O Si Si O O O O O O O Si O O Si O O O O O O O Si O Si Si O O Si O Si O O O O Si O O O O Si O O O Si O O Si O O Si O O Si Si Si O O O O Hf O O Hf Hf O O O O O Hf O O O O O Hf O O O Hf O O O O O O Hf O O Hf Hf Hf O O O O O Hf O O Hf Hf Hf O O Hf O O Hf O O O O Hf Hf O O Hf O Hf O Hf Hf O Hf Hf O O Po Po O O Po Po O O O O O", "tags": "111110100100100011010101010011010011110010011010100100100001111001011011112111211211121112121122212211112122121221111112222221212122112222122222111111111111", "positions_angstrom": [[10.2, 2.828, 12.279], [6.631, 6.739, 12.231], [2.87, 9.398, 10.454], [8.997, 0.066, 12.972], [0.018, 2.601, 18.45], [1.683, 9.349, 5.868], [9.211, 6.783, 9.598], [3.358, 4.165, 8.464], [4.925, 0.256, 5.626], [8.282, 7.852, 10.375], [9.61, 0.079, 6.052], [5.833, 0.377, 8.092], [3.888, 1.571, 11.222], [0.012, 7.313, 8.744], [5.95, 8.423, 5.296], [5.747, 9.278, 8.362], [8.259, 2.219, 10.018], [4.538, 2.867, 11.899], [7.364, 8.308, 6.14], [7.544, 0.297, 12.307], [2.105, 6.207, 7.711], [0.732, 4.071, 12.203], [8.967, 1.576, 5.874], [0.389, 1.702, 13.255], [4.511, 8.769, 7.417], [5.434, 8.843, 9.869], [7.072, 8.589, 7.724], [4.584, 9.181, 5.823], [7.651, 0.91, 10.779], [2.367, 1.226, 11.614], [1.116, 0.447, 8.173], [4.772, 0.244, 11.55], [8.209, 4.13, 6.564], [3.106, 8.949, 5.145], [0.181, 5.986, 19.231], [4.222, 5.58, 12.609], [7.28, 3.477, 10.332], [6.938, 9.3, 12.15], [8.014, 2.541, 6.796], [8.266, 6.064, 8.465], [7.71, 7.889, 11.909], [0.682, 6.831, 7.34], [0.907, 7.991, 6.261], [9.026, 7.797, 12.874], [4.385, 9.258, 11.029], [1.533, 2.036, 8.158], [0.024, 0.116, 13.472], [8.243, 2.182, 8.368], [1.439, 4.919, 9.875], [2.145, 10.183, 7.18], [6.48, 2.259, 6.389], [1.696, 10.338, 11.072], [10.131, 0.107, 7.61], [10.202, 5.732, 6.684], [6.776, 1.266, 13.348], [7.892, 6.78, 5.971], [8.597, 5.654, 6.915], [3.987, 2.076, 7.198], [8.492, 9.428, 5.733], [9.791, 5.87, 10.823], [0.769, 5.373, 11.271], [3.627, 6.312, 10.087], [9.732, 2.432, 10.735], [5.31, 1.259, 6.83], [0.48, 10.253, 5.174], [3.804, 1.884, 9.644], [3.064, 2.584, 8.396], [0.852, 0.062, 9.722], [4.114, 8.054, 12.087], [2.675, 5.5, 9.031], [3.379, 6.647, 11.725], [3.181, 1.472, 16.018], [7.786, 6.027, 14.672], [9.188, 5.15, 17.274], [1.907, 9.324, 21.041], [1.572, 8.292, 17.43], [0.283, 9.763, 17.076], [7.131, 7.994, 19.087], [8.905, 9.324, 21.04], [5.32, 1.082, 18.607], [1.967, 6.678, 18.621], [3.657, 8.998, 22.854], [5.296, 4.801, 17.601], [9.416, 8.248, 17.62], [0.259, 0.035, 19.094], [1.902, 1.351, 20.84], [3.517, 4.027, 17.424], [1.881, 5.238, 17.189], [3.59, 5.543, 19.223], [5.406, 4.072, 21.04], [8.882, 0.27, 17.204], [8.907, 4.076, 21.043], [5.606, 6.54, 18.705], [7.103, 2.63, 18.19], [3.656, 1.305, 22.794], [0.155, 6.557, 22.804], [3.658, 10.437, 21.323], [0.056, 5.52, 14.777], [7.156, 6.556, 22.799], [1.907, 4.076, 21.038], [4.495, 1.947, 16.955], [7.137, 0.196, 19.149], [4.893, 7.4, 15.098], [7.516, 9.18, 17.433], [0.159, 3.746, 22.853], [6.087, 4.238, 15.258], [5.406, 7.851, 22.43], [0.155, 10.439, 21.324], [7.346, 2.974, 14.128], [7.155, 3.746, 22.855], [3.626, 0.257, 19.221], [0.155, 8.999, 22.853], [8.904, 1.352, 20.843], [4.079, 7.638, 17.94], [7.216, 4.422, 16.998], [3.625, 0.344, 15.001], [8.474, 3.157, 15.82], [8.756, 1.607, 18.68], [8.762, 6.609, 18.713], [8.905, 7.852, 22.43], [8.907, 6.603, 20.846], [3.657, 6.556, 22.802], [5.405, 2.6, 22.429], [5.404, 1.351, 20.843], [0.156, 1.306, 22.796], [5.899, 5.994, 14.047], [7.154, 8.997, 22.854], [1.951, 0.731, 16.978], [5.404, 6.599, 20.846], [5.538, 9.896, 17.21], [8.906, 2.6, 22.429], [1.905, 7.853, 22.434], [3.173, 2.9, 18.932], [7.268, 5.238, 19.274], [0.156, 5.191, 21.331], [5.407, 9.322, 21.038], [3.657, 5.189, 21.328], [7.157, 1.305, 22.8], [1.718, 1.564, 18.841], [7.156, 5.188, 21.328], [1.905, 6.603, 20.849], [1.906, 2.601, 22.426], [7.157, 10.439, 21.326], [3.656, 3.747, 22.854], [0.887, 9.769, 12.346], [5.631, 4.422, 11.093], [9.171, 7.433, 14.865], [8.89, 3.315, 13.041], [6.447, 4.3, 12.874], [0.079, 4.112, 16.12], [3.963, 8.838, 16.216], [2.601, 2.984, 15.825], [7.074, 6.54, 17.19], [1.765, 6.511, 11.924], [0.214, 10.022, 14.985], [7.682, 8.743, 15.502]]}, "structure_after_r2SCAN": {"cell_angstrom": [10.5, 10.5, 28.0], "elements": "Si O O O O Si Si O O O Si O Si O O Si Si O Si Si O O O O O O O Si O O Si O O O O O O O Si O Si Si O O Si O Si O O O O Si O O O O Si O O O Si O O Si O O Si O O Si Si Si O O O O Hf O O Hf Hf O O O O O Hf O O O O O Hf O O O Hf O O O O O O Hf O O Hf Hf Hf O O O O O Hf O O Hf Hf Hf O O Hf O O Hf O O O O Hf Hf O O Hf O Hf O Hf Hf O Hf Hf O O Po Po O O Po Po O O O O O", "tags": "111110100100100011010101010011010011110010011010100100100001111001011011112111211211121112121122212211112122121221111112222221212122112222122222111111111111", "positions_angstrom": [[10.14, 2.868, 12.272], [6.53, 6.822, 12.125], [2.868, 9.435, 10.411], [8.966, 0.098, 12.811], [-0.212, 2.798, 18.251], [1.683, 9.349, 5.868], [9.196, 6.809, 9.583], [3.358, 4.165, 8.464], [4.925, 0.256, 5.626], [8.267, 7.902, 10.32], [9.61, 0.079, 6.052], [5.833, 0.377, 8.092], [3.878, 1.591, 11.227], [0.012, 7.313, 8.744], [5.95, 8.423, 5.296], [5.747, 9.278, 8.362], [8.194, 2.274, 9.998], [4.55, 2.885, 11.891], [7.364, 8.308, 6.14], [7.478, 0.344, 12.255], [2.105, 6.207, 7.711], [0.686, 4.101, 12.2], [8.967, 1.576, 5.874], [0.356, 1.716, 13.193], [4.511, 8.769, 7.417], [5.419, 8.84, 9.865], [7.072, 8.589, 7.724], [4.584, 9.181, 5.823], [7.543, 0.984, 10.744], [2.354, 1.247, 11.602], [1.116, 0.447, 8.173], [4.751, 0.258, 11.551], [8.209, 4.13, 6.564], [3.106, 8.949, 5.145], [-0.033, 6.162, 19.038], [4.144, 5.583, 12.555], [7.195, 3.536, 10.218], [6.875, 9.349, 12.095], [8.014, 2.541, 6.796], [8.266, 6.064, 8.465], [7.648, 7.94, 11.836], [0.682, 6.831, 7.34], [0.907, 7.991, 6.261], [8.948, 7.811, 12.811], [4.371, 9.277, 11.015], [1.533, 2.036, 8.158], [-0.036, 0.138, 13.371], [8.243, 2.182, 8.368], [1.442, 4.926, 9.886], [2.145, 10.183, 7.18], [6.48, 2.259, 6.389], [1.692, 10.361, 11.05], [10.131, 0.107, 7.61], [10.202, 5.732, 6.684], [6.735, 1.3, 13.324], [7.892, 6.78, 5.971], [8.597, 5.654, 6.915], [3.987, 2.076, 7.198], [8.492, 9.428, 5.733], [9.758, 5.881, 10.802], [0.731, 5.396, 11.261], [3.615, 6.338, 10.07], [9.65, 2.5, 10.736], [5.31, 1.259, 6.83], [0.48, 10.253, 5.174], [3.809, 1.9, 9.647], [3.064, 2.584, 8.396], [0.831, 0.079, 9.718], [4.051, 8.083, 12.07], [2.675, 5.5, 9.031], [3.324, 6.677, 11.694], [2.939, 1.65, 15.833], [7.639, 6.067, 14.609], [8.999, 5.38, 17.075], [1.683, 9.521, 20.843], [1.36, 8.454, 17.266], [0.085, 9.929, 16.946], [6.9, 8.197, 18.901], [8.681, 9.521, 20.842], [5.102, 1.262, 18.412], [1.754, 6.849, 18.448], [3.433, 9.194, 22.656], [5.079, 5.038, 17.378], [9.199, 8.436, 17.453], [0.05, 0.237, 18.916], [1.678, 1.548, 20.642], [3.325, 4.212, 17.227], [1.651, 5.393, 17.011], [3.377, 5.727, 19.017], [5.182, 4.269, 20.842], [8.678, 0.452, 17.011], [8.683, 4.272, 20.845], [5.382, 6.761, 18.517], [6.846, 2.825, 18.046], [3.432, 1.502, 22.596], [-0.069, 6.754, 22.606], [3.434, 10.633, 21.125], [-0.064, 5.728, 14.64], [6.932, 6.752, 22.601], [1.683, 4.272, 20.84], [4.259, 2.13, 16.762], [6.922, 0.384, 18.945], [4.751, 7.536, 14.942], [7.305, 9.365, 17.221], [-0.065, 3.943, 22.655], [5.869, 4.326, 15.103], [5.182, 8.048, 22.232], [-0.069, 10.635, 21.126], [7.217, 3.053, 14.066], [6.931, 3.943, 22.657], [3.408, 0.446, 19.013], [-0.069, 9.196, 22.655], [8.68, 1.549, 20.645], [3.851, 7.836, 17.723], [7.011, 4.626, 16.842], [3.374, 0.513, 14.823], [8.264, 3.287, 15.78], [8.517, 1.801, 18.472], [8.546, 6.811, 18.541], [8.681, 8.049, 22.232], [8.683, 6.8, 20.648], [3.433, 6.752, 22.604], [5.181, 2.797, 22.231], [5.18, 1.548, 20.645], [-0.068, 1.502, 22.598], [5.76, 6.09, 13.935], [6.93, 9.194, 22.656], [1.728, 0.916, 16.804], [5.18, 6.796, 20.648], [5.325, 10.071, 16.979], [8.682, 2.797, 22.231], [1.681, 8.05, 22.236], [2.954, 3.102, 18.735], [7.045, 5.433, 19.068], [-0.068, 5.387, 21.133], [5.183, 9.519, 20.84], [3.433, 5.386, 21.13], [6.933, 1.501, 22.602], [1.492, 1.779, 18.657], [6.932, 5.384, 21.13], [1.681, 6.8, 20.651], [1.682, 2.797, 22.228], [6.933, 10.635, 21.128], [3.432, 3.943, 22.656], [0.879, 9.773, 12.311], [5.579, 4.428, 11.031], [8.986, 7.519, 14.796], [8.864, 3.33, 13.099], [6.492, 4.411, 12.739], [-0.089, 4.325, 15.981], [3.782, 8.991, 15.994], [2.358, 3.169, 15.644], [6.87, 6.762, 17.012], [1.716, 6.555, 11.89], [0.071, 10.04, 14.878], [7.5, 8.903, 15.304]]}, "run_times": ["melt and quench of 2 cells with the learned potential PET-MAD, 64 runs (156 atoms): 1,996 to 5,693 s each on 4 vCPUs (AMD EPYC, Intel Xeon).", "r²SCAN relaxation, 128 runs (156 atoms): 351 to 2,498 s each on 16 vCPUs (AMD EPYC, Intel Xeon).", "HSE06 single point, 4 runs (156 atoms): 860 to 1,402 s each on 16 vCPUs (AMD EPYC, Intel Xeon)."]}